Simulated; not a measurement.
{"formula": "Sc4BiSb3", "space_group": "I4/mmm", "property": "vacancy", "of": {"defect": "Bi vacancy", "charge": 0}, "method": {"name": "r²SCAN+rVV10 supercell, relaxed in a fixed cell", "program": "dft", "known_error": "In 25 pure metals the vacancy's energy was 0.3 eV from the measured one on average and up to 1.1 eV off; no alloy or metallic compound was checked, and of magnetic compounds only two oxides, whose O vacancies were 0.3 and 0.9 eV too high."}, "notes": ["It is in a supercell of 48 atoms that repeats every 11.0 Å.", "In the compound the chemical potential of Bi is at most its element's, and wherever it is lower, the vacancy costs less by as much.", "The values leave out spin–orbit coupling."], "values": {"formation_energy_with_its_atom_put_in_its_element_eV": 2.9, "the_same_with_no_atom_moved_eV": 2.94, "element_as": "rhombohedral Bi (space group R-3m)", "change_of_net_moment_muB": 0.0}, "structure": {"cell": {"a": 5.892, "c": 11.774}, "sites": [["Sc", "4c", 0, 0.5, 0], ["Sc", "4e", 0, 0, 0.2529], ["Bi", "2a", 0, 0, 0], ["Sb", "2b", 0, 0, 0.5], ["Sb", "4d", 0, 0.5, 0.25]], "relaxed_in": "r²SCAN+rVV10", "starting_structure": "a calculated one from the Alexandria database"}, "ground_state": {"method": "r²SCAN+rVV10", "program": "dft", "energy_above_hull_meV_per_atom": 5, "magnetic_order": "none"}, "notes_on_the_results": {"notes": ["Relaxing moves the nearest atoms: 6 Sc by 0.01 Å inwards on average.", "A learned potential (PET-OMat) gave DFT its first guess, and found no other low minimum by pushing the atoms around this vacancy."]}, "run_times": {"this_property": ["The learned potential PET-OMat, relaxations of a supercell with a vacancy (47 atoms, 1 defect position): 30 s on 16 vCPUs (AMD EPYC).", "r²SCAN+rVV10 relaxation in a fixed cell, 2 runs (12 k-points): 27 s (47 atoms, 4 steps) and 29 s (48 atoms, 3 steps) on 16 vCPUs (AMD EPYC).", "r²SCAN+rVV10 single point, 5 runs: from 21 s (47 atoms, 12 k-points) to 3.2 min (47 atoms, 140 k-points) on 16 vCPUs (AMD EPYC), summing to 5.0 min.", "r²SCAN+rVV10 single point (8 atoms, 72 k-points): 17 s on 4 vCPUs (AMD EPYC).", "Together these used 1.7 vCPU-hours.", "Its runs, timed or not, include those on the perfect crystal, but not any shared ones behind its element's energy."]}}